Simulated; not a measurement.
{"formula": "BiTiSbO6", "space_group": "P-31c", "property": "surface energy and band edges", "of": {"face": "(0 0 0 1)", "termination": "half a plane of Bi, with 3 O at 1.40 Å beneath it as cut"}, "method": {"name": "r²SCAN on a slab, with HSE06 for the band edges that are marked so", "program": "dft", "known_error": "In our tests on ten faces, ionisation energies were on average 0.4 eV off in HSE06 and 0.8 in r²SCAN, and up to 1.1 and 1.7 too low (MgO), and seven faces' affinities 0.3 and 0.4 eV off on average, and up to 0.9 and 1.2; the surface energy is untested."}, "notes": ["The cut leaves half of one plane on each side, and a face that ends in a whole plane can have very different values.", "The cut breaks 12.7 Bi–O (2.39 Å) bonds per nm², for the two new faces together.", "The slab is bare and stoichiometric. A learned potential (PET-OMat) chose its cut and starting positions, from which r²SCAN relaxed it, with its middle held. A reconstruction may have been missed.", "The remaining notes are on the crystal's structure and ground state.", "With spin–orbit coupling a gap in r²SCAN is usually too narrow, so it needn't be nearer the real one than the gap without."], "values": {"surface_energy_J_per_m2": 0.62, "ionisation_energy_eV": 5.19, "electron_affinity_eV": 3.12, "ionisation_energy_hse06_eV": 5.65, "electron_affinity_hse06_eV": 2.69, "gap_at_face_eV": 2.07, "tensile_surface_stress_averaged_over_directions_N_per_m": -0.8, "outer_atoms_move_out_from_slab_middle_A": {"Bi": -0.39}}, "structure": {"cell": {"a": 5.231, "c": 9.919}, "sites": [["Bi", "2b", 0, 0, 0], ["Ti", "2c", "1/3", "2/3", 0.25], ["Sb", "2d", "2/3", "1/3", 0.25], ["O", "12i", 0.0023, 0.3715, 0.1413]], "relaxed_in": "r²SCAN", "starting_structure": "a calculated one from the Alexandria database", "slab": {"atoms": 108, "thickness_A": 29.8, "surface_cell": {"a": 5.23, "b": 9.06, "gamma": 90.0}}}, "ground_state": {"method": "r²SCAN", "program": "dft", "energy_above_hull_meV_per_atom": 27, "magnetic_order": "none"}, "notes_on_the_results": {"notes": ["The values leave out spin–orbit coupling, which takes the crystal's gap from 2.07 to 1.96 eV, and can move both band edges.", "The remaining notes are on the crystal's structure and ground state.", "Without spin–orbit coupling, a wide gap in r²SCAN of an oxide of Bi is typically within about 10% of the measured edge of absorption."]}, "run_times": {"this_property": ["The learned potential PET-OMat, first guess at the structure, which DFT may not use (18 atoms): 10 s on 4 vCPUs (AMD EPYC).", "The learned potential PET-OMat, screening and relaxations of candidate slabs, 3 runs (at most 128 atoms): from 2.0 min (1 face) to 8.6 min (13 faces) on 16 vCPUs, summing to 13 min.", "r²SCAN relaxation in a fixed cell, 6 runs (8 k-points, cell with vacuum): from 30 s (54 atoms, 7 steps) to 79 s (108 atoms, 9 steps) on 16 vCPUs (AMD EPYC), summing to 4.8 min.", "r²SCAN single point, 10 runs: from 10 s (72 atoms, 3 k-points, cell with vacuum) to 58 s (72 atoms, 12 k-points, cell with vacuum) on 16 vCPUs, summing to 4.4 min.", "r²SCAN single point, 2 runs (18 atoms): 8 s (64 k-points) and 11 s (72 k-points) on 4 vCPUs (AMD EPYC).", "r²SCAN single point with band energies, 3 runs (bands at 22 k-points, cell with vacuum): from 80 s (90 atoms, 12 k-points) to 91 s (108 atoms, 8 k-points) on 16 vCPUs (AMD EPYC), summing to 4.3 min.", "r²SCAN single point with band energies, 2 runs (18 atoms, 48 k-points, bands at 1 k-point): 9 s each on 4 vCPUs (Intel Xeon).", "HSE06 single point with band energies (18 atoms, 48 k-points, bands at 1 k-point): 11 s on 16 vCPUs (AMD EPYC).", "HSE06 single point, 3 runs (cell with vacuum): from 71 s (72 atoms, 3 k-points) to 95 s (72 atoms, 6 k-points) on 16 vCPUs (AMD EPYC), summing to 4.1 min.", "Together these used 8.3 vCPU-hours.", "These runs were for 3 cuts of its faces together."]}}